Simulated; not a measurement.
{"series": "Wet etching of SiF₃–SnH₃, with 3 further water molecules", "what_changes": "the etchant", "about": "These values are gathered from the members' own records, and the series may have further members that aren't given here. A pair of members is compared in the methods that have both. The methods disagree on it if two put it in opposite orders, each by more than any stated margin, and it's otherwise too close to tell if one is within that margin. Signs are counted likewise. A percentage is null where the mean size is within the margin. Agreement between methods doesn't show that they're right.", "quantities": [{"quantity": "the free-energy barrier at 25 °C, in kJ/mol, as the largest rise from the separate reactants, their complex or an intermediate", "methods_and_checks": ["Each cluster is a free molecule, whose name gives the bond that breaks after a dash, or as atoms 1 and 2 of its SMILES, and one step's rate isn't a film's etch rate. The functionals' values are def2-TZVPD single points by PySCF 2.15.1, in SMD water unless another continuum is named, on B3LYP-D4's structures, which a learned potential proposed, and with B3LYP-D4's vibrations. Any CCSD(T) is Psi4 1.11's DLPNO, with MP2's correction to the basis limit and ωB97M-V's solvation. The separate reactants are the cluster alone, and the etchant with its waters, each at 1 mol/L but for water, which is pure. Every method's barrier is along the path whose top is the lowest found by ωB97M-V, though it may start from a minimum beside that path, and every method's highest free energy is on that same path, which needn't be the lowest by the other methods. These calculations missed their check against measurements. ωB97M-V's barriers are 13 kJ/mol (17%) off on average for molecules in water, and order 49 of 53 clearly different pairs rightly, but its differences are about as far off as the measured ones are large. Against films' etch rates it's 27 kJ/mol (30%) off for Si, Ge and their compounds, and 44 (54%) too low for metals' oxides. It orders only 24 of 35 clear pairs of films rightly, and wrongly makes nitride faster than silica in dilute HF, and Ge slower than Si in H₂O₂.", {"for": ["OH⁻"], "about": "Water's own path also runs in such a bath, so a barrier above water's doesn't mean that this etchant slows the step."}, {"for": ["HO₂⁻, as an oxidant", "peracetic acid, as an oxidant"], "about": "In our oxidations by peroxides, ωB97M-V is on average 14 kJ/mol (about 12% of the barrier) above CCSD(T) at 100 highest saddles whose O–O is over 1.7 Å, by up to 49, but on average level with it at 292 shorter ones. So a barrier with a long O–O is probably too high, and its choice between two mechanisms with unlike O–O lengths is unreliable."}, {"for": ["HO₂⁻, as an oxidant", "peracetic acid, as an oxidant"], "about": "The products' complex is the lowest oxidised form that was found, which may lie further steps beyond the last saddle."}], "members": [{"member": "water", "note": "Associative.", "ωB97M-V": 55.2, "PBE0-D3(BJ)": 51.1, "r²SCAN-D4": 39.1, "LC-ωPBE-D3(BJ)": 71.3, "CCSD(T)": 65.4, "ωB97M-V in C-PCM": 66.6}, {"member": "OH⁻", "note": "Associative. Its record lists a doubt.", "ωB97M-V": 35.8, "PBE0-D3(BJ)": 37.8, "r²SCAN-D4": 33.3, "LC-ωPBE-D3(BJ)": 38.1, "CCSD(T)": 38.2, "ωB97M-V in C-PCM": 40.5}, {"member": "HF", "note": "Associative.", "ωB97M-V": 59.6, "PBE0-D3(BJ)": 57.4, "r²SCAN-D4": 43.5, "LC-ωPBE-D3(BJ)": 81.8, "CCSD(T)": 64.0, "ωB97M-V in C-PCM": 66.5}, {"member": "F⁻", "note": "Associative. Its record lists a doubt.", "ωB97M-V": 28.2, "PBE0-D3(BJ)": 31.6, "r²SCAN-D4": 26.3, "LC-ωPBE-D3(BJ)": 31.7, "CCSD(T)": 30.9, "ωB97M-V in C-PCM": 29.6}, {"member": "HF₂⁻", "note": "Associative. Its record lists a doubt.", "ωB97M-V": 34.6, "PBE0-D3(BJ)": 34.6, "r²SCAN-D4": 29.6, "LC-ωPBE-D3(BJ)": 36.5, "ωB97M-V in C-PCM": 34.2}, {"member": "HO₂⁻, as an oxidant", "note": "Oxidation in several steps.", "ωB97M-V": 41.3, "PBE0-D3(BJ)": 43.4, "LC-ωPBE-D3(BJ)": 59.1, "ωB97M-V in C-PCM": 43.5}, {"member": "peracetic acid, as an oxidant", "note": "Oxidation in several steps.", "ωB97M-V": 41.0, "PBE0-D3(BJ)": 34.3, "r²SCAN-D4": 26.9, "LC-ωPBE-D3(BJ)": 54.6, "ωB97M-V in C-PCM": 56.7}]}, {"quantity": "the path's highest free energy above the separate reactants at 25 °C, in kJ/mol", "methods_and_checks": ["Each cluster is a free molecule, whose name gives the bond that breaks after a dash, or as atoms 1 and 2 of its SMILES, and one step's rate isn't a film's etch rate. The functionals' values are def2-TZVPD single points by PySCF 2.15.1, in SMD water unless another continuum is named, on B3LYP-D4's structures, which a learned potential proposed, and with B3LYP-D4's vibrations. Any CCSD(T) is Psi4 1.11's DLPNO, with MP2's correction to the basis limit and ωB97M-V's solvation. The separate reactants are the cluster alone, and the etchant with its waters, each at 1 mol/L but for water, which is pure. Every method's barrier is along the path whose top is the lowest found by ωB97M-V, though it may start from a minimum beside that path, and every method's highest free energy is on that same path, which needn't be the lowest by the other methods. These calculations missed their check against measurements. ωB97M-V's barriers are 13 kJ/mol (17%) off on average for molecules in water, and order 49 of 53 clearly different pairs rightly, but its differences are about as far off as the measured ones are large. Against films' etch rates it's 27 kJ/mol (30%) off for Si, Ge and their compounds, and 44 (54%) too low for metals' oxides. It orders only 24 of 35 clear pairs of films rightly, and wrongly makes nitride faster than silica in dilute HF, and Ge slower than Si in H₂O₂.", {"for": ["OH⁻"], "about": "Water's own path also runs in such a bath, so a barrier above water's doesn't mean that this etchant slows the step."}, {"for": ["HO₂⁻, as an oxidant", "peracetic acid, as an oxidant"], "about": "In our oxidations by peroxides, ωB97M-V is on average 14 kJ/mol (about 12% of the barrier) above CCSD(T) at 100 highest saddles whose O–O is over 1.7 Å, by up to 49, but on average level with it at 292 shorter ones. So a barrier with a long O–O is probably too high, and its choice between two mechanisms with unlike O–O lengths is unreliable."}, {"for": ["HO₂⁻, as an oxidant", "peracetic acid, as an oxidant"], "about": "The products' complex is the lowest oxidised form that was found, which may lie further steps beyond the last saddle."}], "members": [{"member": "water", "ωB97M-V": 55.2, "PBE0-D3(BJ)": 51.1, "r²SCAN-D4": 39.1, "LC-ωPBE-D3(BJ)": 71.3, "CCSD(T)": 65.4, "ωB97M-V in C-PCM": 66.6}, {"member": "OH⁻", "ωB97M-V": 35.8, "PBE0-D3(BJ)": 37.8, "r²SCAN-D4": 33.3, "LC-ωPBE-D3(BJ)": 38.1, "CCSD(T)": 38.2, "ωB97M-V in C-PCM": 40.5}, {"member": "HF", "ωB97M-V": 59.6, "PBE0-D3(BJ)": 57.4, "r²SCAN-D4": 43.5, "LC-ωPBE-D3(BJ)": 81.8, "CCSD(T)": 64.0, "ωB97M-V in C-PCM": 66.5}, {"member": "F⁻", "ωB97M-V": 28.2, "PBE0-D3(BJ)": 31.6, "r²SCAN-D4": 26.3, "LC-ωPBE-D3(BJ)": 31.5, "CCSD(T)": 30.9, "ωB97M-V in C-PCM": 29.6}, {"member": "HF₂⁻", "ωB97M-V": 34.6, "PBE0-D3(BJ)": 34.6, "r²SCAN-D4": 29.6, "LC-ωPBE-D3(BJ)": 36.5, "ωB97M-V in C-PCM": 34.2}, {"member": "HO₂⁻, as an oxidant", "ωB97M-V": 32.9, "PBE0-D3(BJ)": 38.7, "r²SCAN-D4": 31.3, "LC-ωPBE-D3(BJ)": 37.5, "ωB97M-V in C-PCM": 33.2}, {"member": "peracetic acid, as an oxidant", "ωB97M-V": 41.0, "PBE0-D3(BJ)": 34.3, "r²SCAN-D4": 26.9, "LC-ωPBE-D3(BJ)": 54.6, "ωB97M-V in C-PCM": 56.7}], "agreement": {"margin": 4.0, "all methods": {"on_each_member's_sign": {"agree": 7, "disagree": 0}, "on_each_pair's_order": {"agree": 11, "disagree": 2, "too_close_to_tell": 8}}, "PBE0-D3(BJ) against ωB97M-V": {"on_each_member's_sign": {"agree": 7, "disagree": 0}, "on_each_pair's_order": {"agree": 13, "disagree": 1, "too_close_to_tell": 7}, "mean_difference": -0.257, "mean_absolute_difference_as_percent_of_the_mean_size": 8.4, "mean_absolute_difference_in_changes_between_members_as_percent_of_their_mean_size": 39.0}, "r²SCAN-D4 against ωB97M-V": {"on_each_member's_sign": {"agree": 7, "disagree": 0}, "on_each_pair's_order": {"agree": 13, "disagree": 2, "too_close_to_tell": 6}, "mean_difference": -8.19, "mean_absolute_difference_as_percent_of_the_mean_size": 19.9, "mean_absolute_difference_in_changes_between_members_as_percent_of_their_mean_size": 57.5}, "LC-ωPBE-D3(BJ) against ωB97M-V": {"on_each_member's_sign": {"agree": 7, "disagree": 0}, "on_each_pair's_order": {"agree": 18, "disagree": 0, "too_close_to_tell": 3}, "mean_difference": 9.14, "mean_absolute_difference_as_percent_of_the_mean_size": 22.3, "mean_absolute_difference_in_changes_between_members_as_percent_of_their_mean_size": 68.0}, "ωB97M-V in C-PCM against ωB97M-V": {"on_each_member's_sign": {"agree": 7, "disagree": 0}, "on_each_pair's_order": {"agree": 16, "disagree": 0, "too_close_to_tell": 5}, "mean_difference": 5.71, "mean_absolute_difference_as_percent_of_the_mean_size": 14.2, "mean_absolute_difference_in_changes_between_members_as_percent_of_their_mean_size": 52.3}, "CCSD(T) against ωB97M-V": {"on_each_member's_sign": {"agree": 4, "disagree": 0}, "on_each_pair's_order": {"agree": 5, "disagree": 0, "too_close_to_tell": 1}, "mean_difference": 4.93, "mean_absolute_difference_as_percent_of_the_mean_size": 11.0, "mean_absolute_difference_in_changes_between_members_as_percent_of_their_mean_size": 22.1}}}, {"quantity": "the free energy of the whole reaction with the neutral reagent, between separate molecules with no explicit water at 25 °C, in kJ/mol", "methods_and_checks": ["Each cluster is a free molecule, whose name gives the bond that breaks after a dash, or as atoms 1 and 2 of its SMILES, and one step's rate isn't a film's etch rate. The functionals' values are def2-TZVPD single points by PySCF 2.15.1, in SMD water unless another continuum is named, on B3LYP-D4's structures, which a learned potential proposed, and with B3LYP-D4's vibrations. Any CCSD(T) is Psi4 1.11's DLPNO, with MP2's correction to the basis limit and ωB97M-V's solvation. The separate reactants are the cluster alone, and the etchant with its waters, each at 1 mol/L but for water, which is pure.", "Against eight measured equilibria, ωB97M-V's net reactions are 28 kJ/mol (109%) too favourable for the four in which HF replaces a borate's OH, and 6 (47%) off on average for the rest.", {"for": ["HF"], "about": "Against the NBS tables (Wagman et al., J. Phys. Chem. Ref. Data 11, Suppl. 2, 1982), ωB97M-V in SMD hydrates a lone HF 14 kJ/mol (43%) too weakly, and a water 4 kJ/mol (16%) too strongly, which by itself makes the side with HF too high."}], "members": [{"member": "water", "ωB97M-V": -95.4, "PBE0-D3(BJ)": -83.3, "r²SCAN-D4": -99.1, "LC-ωPBE-D3(BJ)": -88.4, "CCSD(T)": -97.0, "ωB97M-V in C-PCM": -105.6}, {"member": "HF", "ωB97M-V": -107.1, "PBE0-D3(BJ)": -94.0, "r²SCAN-D4": -113.9, "LC-ωPBE-D3(BJ)": -97.9, "CCSD(T)": -111.3, "ωB97M-V in C-PCM": -114.9}, {"member": "H₂O₂, as an oxidant", "ωB97M-V": -472.6, "PBE0-D3(BJ)": -454.5, "r²SCAN-D4": -470.9, "LC-ωPBE-D3(BJ)": -468.6, "CCSD(T)": -489.3, "ωB97M-V in C-PCM": -468.8}, {"member": "peracetic acid, as an oxidant", "ωB97M-V": -476.0, "PBE0-D3(BJ)": -455.5, "r²SCAN-D4": -464.8, "LC-ωPBE-D3(BJ)": -473.0, "CCSD(T)": -489.9, "ωB97M-V in C-PCM": -470.3}], "agreement": {"margin": 4.0, "all methods": {"on_each_member's_sign": {"agree": 4, "disagree": 0}, "on_each_pair's_order": {"agree": 5, "disagree": 1}}, "PBE0-D3(BJ) against ωB97M-V": {"on_each_member's_sign": {"agree": 4, "disagree": 0}, "on_each_pair's_order": {"agree": 5, "disagree": 0, "too_close_to_tell": 1}, "mean_difference": 16.0, "mean_absolute_difference_as_percent_of_the_mean_size": 5.5, "mean_absolute_difference_in_changes_between_members_as_percent_of_their_mean_size": 2.0}, "r²SCAN-D4 against ωB97M-V": {"on_each_member's_sign": {"agree": 4, "disagree": 0}, "on_each_pair's_order": {"agree": 5, "disagree": 0, "too_close_to_tell": 1}, "mean_difference": 0.6, "mean_absolute_difference_as_percent_of_the_mean_size": 2.0, "mean_absolute_difference_in_changes_between_members_as_percent_of_their_mean_size": 3.9}, "LC-ωPBE-D3(BJ) against ωB97M-V": {"on_each_member's_sign": {"agree": 4, "disagree": 0}, "on_each_pair's_order": {"agree": 5, "disagree": 0, "too_close_to_tell": 1}, "mean_difference": 5.8, "mean_absolute_difference_as_percent_of_the_mean_size": 2.0, "mean_absolute_difference_in_changes_between_members_as_percent_of_their_mean_size": 1.4}, "CCSD(T) against ωB97M-V": {"on_each_member's_sign": {"agree": 4, "disagree": 0}, "on_each_pair's_order": {"agree": 5, "disagree": 0, "too_close_to_tell": 1}, "mean_difference": -9.1, "mean_absolute_difference_as_percent_of_the_mean_size": 3.2, "mean_absolute_difference_in_changes_between_members_as_percent_of_their_mean_size": 3.6}, "ωB97M-V in C-PCM against ωB97M-V": {"on_each_member's_sign": {"agree": 4, "disagree": 0}, "on_each_pair's_order": {"agree": 5, "disagree": 0, "too_close_to_tell": 1}, "mean_difference": -2.12, "mean_absolute_difference_as_percent_of_the_mean_size": 2.4, "mean_absolute_difference_in_changes_between_members_as_percent_of_their_mean_size": 3.9}}}]}